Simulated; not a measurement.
{"formula": "BaMg2P2", "space_group": "P-3m1", "property": "point defect", "of": {"defect": "Cr on Mg's site"}, "method": {"name": "r²SCAN+rVV10 supercell at one k-point, searched from several starting structures in PBEsol, corrected for its size, and set against HSE06's band edges", "program": "VASP 6.6.1, with our DFT code for the band edges and the permittivity, and pydefect 0.10.1 for the correction", "known_error": "Twenty-nine levels of Ti to Cu, nearly all in tetrahedral semiconductors, were 0.2 eV from measured ones on average, but both in gaps of over 3.5 eV were 0.8 too high; formation energies were 0.5 eV off for Schottky and Frenkel pairs, nearly all in halides, and a like calculation of neutral oxygen vacancies was 0.8 eV off."}, "notes": ["Charges from +4 to −2 were calculated, in a supercell of 50 atoms whose images lie 10.7 Å apart. There, at one mean-value k-point, away from Γ, VASP relaxed 39 defect structures with PBEsol, and then, with r²SCAN+rVV10, the best at each charge that the defect held. A relaxation stops, often at its first step in the second functional, once it is predicted to gain under 4 meV more in the first or 8 meV in the second, and that gain is counted. One that runs out of steps may have up to 50 meV left. The size correction (after Kumagai and Oba) uses a static permittivity of 13.3 to 15.6 by axis.", "Where Cr has a partly filled d or f shell, its levels are less sure, since r²SCAN misplaces such a shell.", "Only the nearest neighbours are listed, so longer bonds may be left out.", "The remaining notes are on the crystal's structure and ground state.", "The gap in r²SCAN+rVV10 is typically 20 to 30% too narrow, by our tests."], "caution": "Some of these results are doubtful; see the notes after them.", "values": {"host_band_gap_eV": 1.79, "stable_charges": [2, 1, 0, -1], "transition_levels": [{"charges": "+2/+1", "above_valence_band_eV": 0.48, "below_conduction_band_eV": 1.31}, {"charges": "+1/0", "above_valence_band_eV": 0.82, "below_conduction_band_eV": 0.96}, {"charges": "0/-1", "above_valence_band_eV": 1.29, "below_conduction_band_eV": 0.49}], "formation_energy_with_fermi_level_at_valence_band_top_eV": {"+3": 0.13, "+2": -0.32, "+1": 0.15, "0": 0.98, "-1": 2.27}, "formation_energy_with_fermi_level_in_mid_gap_eV": 0.98, "growth_for_these_energies": {"favours_the_defect": "most", "chemical_potentials_from_elements_at_0_K_eV": {"Cr": 0.0, "Mg": -0.72}, "in_equilibrium_with": ["solid BaCr₂P₂ (structure by analogy)"]}, "unpaired_electrons": {"+2": 2, "+1": 3, "0": 4, "-1": 5}, "capture_of_a_carrier": {"charge_before": 1, "captures": "electron", "zero_phonon_line_eV": 0.97, "relaxation_energy_eV": 0.34, "mean_phonon_energy_meV": 30, "huang_rhys_factor": 11.6, "classical_barrier_to_nonradiative_capture_eV": 0.28, "emission_peak_if_radiative_eV": 0.62, "emission_width_at_300_K_eV": 0.33}}, "structure": {"cell": {"a": 4.354, "c": 7.581}, "sites": [["Ba", "1a", 0, 0, 0], ["Mg", "2d", "1/3", "2/3", 0.3772], ["P", "2d", "1/3", "2/3", 0.7231]], "relaxed_in": "r²SCAN+rVV10", "starting_structure": "a calculated one from the Materials Project"}, "ground_state": {"method": "r²SCAN+rVV10", "program": "our DFT code", "energy_above_hull_meV_per_atom": 0, "magnetic_order": "none"}, "notes_on_the_results": {"notes": ["Aligned by the mean electrostatic potential, HSE06's valence-band top lies 0.28 eV below r²SCAN+rVV10's, and its conduction-band bottom 0.11 eV above r²SCAN+rVV10's, whose gap is 1.40 eV with the supercell's settings. Unless it is said below, a deep level stays put while those edges move, so its depth changes by that edge's shift.", "At a charge of +2, with two unpaired electrons and 86% of the atoms' spin on one Cr, it has 4 P at 2.33 to 2.39 Å and 3 Mg at 3.15 Å, where Mg had 4 P at 2.63 Å and 3 Mg at 3.13 Å. At a charge of +1, with three unpaired electrons and 90% of the atoms' spin on one Cr, it has 4 P at 2.43 to 2.48 Å and 3 Mg at 3.11 Å, where Mg had 4 P at 2.63 Å and 3 Mg at 3.13 Å. At a charge of 0, with four unpaired electrons and 93% of the atoms' spin on one Cr, it has 4 P at 2.55 to 2.60 Å and 3 Mg at 3.12 Å, where Mg had 4 P at 2.63 Å and 3 Mg at 3.13 Å. At a charge of −1, with five unpaired electrons and 93% of the atoms' spin on one Cr, it has 4 P at 2.63 Å and 3 Mg at 3.08 Å, where Mg had 4 P at 2.63 Å and 3 Mg at 3.13 Å.", "At a charge of +1 the defect can capture an electron from the conduction-band bottom, which frees 0.97 eV. The atoms then move, by 2.1 amu^½ Å in mass-weighted distance, and give 0.34 eV to phonons, so the emission peaks at 0.62 eV. Of that relaxation, 0.12 eV is the correction for the cell's size, mostly for the ions' polarisation beyond it. The motion and its forces are only those within the cell. By the forces that set off that motion, the phonons' mean energy is 30 meV, and so the Huang–Rhys factor is 12. That makes the band 0.24 eV wide at half its height in the cold, and 0.33 eV at 300 K. The two states' parabolas cross 0.28 eV up, which is the classical barrier to capture without light. Any error in HSE06's gap passes into these energies. Stiff modes rule the phonons' mean energy, so the Huang–Rhys factor is a lower bound. This isn't the light of a transition within Cr's own d or f shells, which wasn't calculated. In our tests in GaN, this method's emission peaks were 0.15 to 0.9 eV too low.", "With the Fermi level at the valence-band top, the formation energy is 0.76 eV at a charge of +4 and 6.98 eV at −2. By these runs those charges are never stable, and in a larger cell the defect may not keep them.", "With the Fermi level less than 0.16 eV above the valence-band top its energy is below zero, so it would form until it had pushed the Fermi level back."]}, "run_times": {"this_property": ["Our DFT code, r²SCAN single point, 2 runs (5 atoms): 5 s (81 k-points) and 7 s (375 k-points) on 4 vCPUs (AMD EPYC).", "Our DFT code, r²SCAN single point with band energies, 4 runs (5 atoms): from 4 s (81 k-points, bands at 12 k-points) to 7 s (81 k-points, bands at 68 k-points) on 4 vCPUs (AMD EPYC), summing to 23 s.", "Our DFT code, HSE06 single point (5 atoms, 144 k-points): 18 s on 16 vCPUs (AMD EPYC).", "Our DFT code, r²SCAN DFPT Γ-point phonons, permittivity and Born charges with their ground state (5 atoms, 144 k-points, further k-points of its own for the field's response): 20 s on 16 vCPUs (AMD EPYC).", "pydefect, finite-size charge corrections, 40 runs: 2 to 4 s each on 4 vCPUs, summing to 94 s.", "Its runs, timed or not, include those on the perfect crystal, and any on an element, but not those behind its hull of competing phases."]}}